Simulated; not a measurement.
{"step": "AlBr2* → AlBr* + Br*", "face": "D0₂₃-ZrAl₃(110)", "about": "Part of a network of reactions for the thermal atomic layer deposition of ZrAl3 on itself. The slab was cut from the crystal at rev-vdW-DF2's lattice (a = 4.007, c = 17.296 Å), and is 8.6 Å thick, with its lowest 57% of atoms held and Al outermost. In rev-vdW-DF2 it had the lowest surface energy of 26 endings of 5 low-index faces that aren't polar, each in its smallest cell, at chemical potentials midway between those of the film's equilibria with its two neighbouring solids. In rev-vdW-DF2's tests of this slab with Cl, CO and an adatom, a finer k-mesh than the energies' moved an energy of adsorption by up to 0.03 eV (1.9%), a wider cell (where the site was the same) by 0.01 eV (0.7%), and more held layers by 0.05 eV (3.6%), where the percentages are of those energies' mean size. The film is taken to be this form of the crystal, though it may grow in another, or be amorphous.", "method": "Plane-wave PAW DFT in our DFT code. rev-vdW-DF2 made the structures and vibrations, from starts that learned potentials proposed, and r²SCAN+rVV10, optB88-vdW and RPBE are single points on those structures. optB88-vdW is close kin to rev-vdW-DF2, so their agreement shows little, and RPBE has no dispersion, so it binds large fragments too weakly. A star marks what is adsorbed. Each fragment is alone in its cell on a clean face, where a film that grows is crowded and rough. Energies are electronic, with no zero-point energy unless they say so. The slab is Al66Zr18, with its lowest 48 atoms held, in a cell of 1.47 nm² by 25 Å, with a dipole correction. Its k-mesh is 2×2 shifted for structures and 3×3 shifted for energies, which are extrapolated from a Gaussian smearing of 0.2 eV. Each energy had a search for lower electronic states. rev-vdW-DF2's also tested for a magnet, and the other methods have spin only where it found one. Wavenumbers are with the slab held still, so by the reduced mass the stretch of a bond to one of its atoms is too low, by up to about half where that atom is much the lighter. Reactants and products are each at their lowest found, and apart, from runs that aren't among those timed here. Atoms count as bonded within 1.22 times the sum of their covalent radii plus 0.1 Å, and hollows of different stacking aren't told apart.", "search": "The learned potential PET-MAD began 18 scans and 40 guesses with the bonds half made, and refined the lowest, which it also tried at 24 other places. Another learned potential climbed from 32 copies of the lowest tops. DFT tried 2 of the lowest paths, and a lower one may exist. Moves between sites and conformers are taken to be faster than the step. One calculator jumped between all these structures, which is the likely cause of any warning on its trajectory's energy.", "known_errors": ["Against 15 barriers of small molecules on Ru, Rh, Ir and NiAl, derived from measurements (three are those of functionals that match molecular beams, one of them RPBE), the mean absolute error was 0.41 eV (46% of the mean size) in rev-vdW-DF2, 0.50 (55%) in r²SCAN+rVV10, 0.35 (39%) in optB88-vdW and 0.16 (18%) in RPBE. On average rev-vdW-DF2 put the 7 from the gas 0.56 eV (77%) too low, the 5 splittings on the surface 0.29 eV (31%) too low and the 3 recombinations 0.28 eV (22%) too high. In rev-vdW-DF2, 29 differences between them of over 0.2 eV (0.87 on average) were 58% off, and 86% had the right sign. So rev-vdW-DF2 missed our pass mark (0.2 eV and 25%, with differences under 50% off and 85% right in sign). RPBE met it. Trends between faces are barely tested. No measured case had a halogen, a precursor or a large ligand, or was on Mo or a silicide.", "In all 26 whole reactions that were checked against tabulated enthalpies (of metal halides, carbonyls and RuO₄), all four methods put the way from the gaseous precursor to the film too far uphill, by a mean 1.6 to 1.9 eV a molecule (47% to 57% of the mean size). Their spread doesn't show this error, and how it's shared among the steps is unknown.", "A random 162 steps were searched again on PET-MAD alone, about three times as hard and from another seed. In rev-vdW-DF2 its top was over 0.1 eV lower (about 14% of a typical barrier) in 24, and that much higher in 11. Only 10 of the lower ones were converged saddles that lead to the products, and those were at most 0.5 eV lower.", "As a test of the program alone, VASP made r²SCAN+rVV10 single points on the same structures for 1099 steps of smaller fragments without spin. Its barriers differed from our DFT code's by a mean 0.004 eV (0.6% of their mean size), and by at most 0.03."], "outcome": "The top is a saddle that was converged on DFT's forces, with a negative curvature along its mode. DFT relaxations from its two sides gave the structures before and after it. Those could stop at 0.05 eV/Å, so either may be a shelf and no true minimum.", "top_above_the_reactants_eV": {"rev-vdW-DF2": 0.23, "r²SCAN+rVV10": 0.26, "optB88-vdW": 0.23, "RPBE": 0.21, "range": "0.05 eV, 22% of their mean size (0.03 eV without RPBE)"}, "reaction_energy_eV": {"rev-vdW-DF2": 0.08, "r²SCAN+rVV10": 0.01, "optB88-vdW": 0.09, "RPBE": -0.01, "range": "0.10 eV, of values near zero (0.08 eV without RPBE)", "signs": "too near zero to tell"}, "rates": {"about": "By transition-state theory, at kT/h over the highest in free energy of the top and the two sides, with no tunnelling, diffusion or count of equivalent paths. Where two fragments meet, a constant is per site, and is to be multiplied by both coverages. The adsorbate's atoms vibrate harmonically on a rigid slab, with imaginary modes and those under 50 cm⁻¹ raised to that, which understates the entropy of what is loosely bound.", "°C": [200, 300, 400], "forward": {"rev-vdW-DF2_zero_point_change_to_the_top_eV": -0.01, "rev-vdW-DF2_prefactor_over_the_top_at_300_°C_per_s": "2.9e+12", "log10_rate_constant_per_s": {"rev-vdW-DF2": [10.1, 10.5, 10.8], "r²SCAN+rVV10": [9.8, 10.3, 10.6], "optB88-vdW": [10.1, 10.5, 10.8], "RPBE": [10.3, 10.7, 11.0], "range": [0.5, 0.4, 0.4], "range_without_RPBE": [0.3, 0.2, 0.2]}}, "backward": {"rev-vdW-DF2_zero_point_change_to_the_top_eV": -0.01, "rev-vdW-DF2_prefactor_over_the_top_at_300_°C_per_s": "2.7e+12", "log10_rate_constant_per_s": {"rev-vdW-DF2": [10.9, 11.2, 11.4], "r²SCAN+rVV10": [9.9, 10.3, 10.7], "optB88-vdW": [11.0, 11.2, 11.4], "RPBE": [10.2, 10.6, 10.9], "range": [1.1, 0.9, 0.7], "range_without_RPBE": [1.1, 0.9, 0.7]}}}, "in_rev-vdW-DF2": {"apart": {"AlBr2*": "Al to 4 Al and 1 Zr; Br to 1 Al (×2)", "AlBr*": "Al to 5 Al", "Br*": "Br to 2 Al"}, "along_the_path": {"before": {"eV_against_the_top_on_the_structures_mesh": -0.22, "parting_Al1–Br3_Å": 2.42, "bonded": "Al to 4 Al and 1 Zr; Br to 1 Al (×2)"}, "top": {"eV_against_the_top_on_the_structures_mesh": 0.0, "parting_Al1–Br3_Å": 3.03, "bonded": "Al to 4 Al and 1 Zr; Br to 1 Al"}, "after": {"eV_against_the_top_on_the_structures_mesh": -0.14, "parting_Al1–Br3_Å": 3.93, "bonded": "Al to 4 Al and 1 Zr; Br to 2 Al"}}, "at_the_top": {"bonds_to_the_slab_Å": {"Al1–Zr(s)": [2.68], "Al1–Al(s)": [2.88, 2.9, 3.04, 3.06], "Br3–Al(s)": [2.47]}, "own_bonds_Å": {"Al1–Br2": 2.28}, "bader_charge_e": -0.88, "bader_charges_e": {"Al1": 0.64, "Br2": -0.76, "Br3": -0.77}, "work_function_eV": {"clean": 4.21, "with_it": 4.58}, "d_band_centre_of_the_bonded_atoms_when_clean_eV": 1.24, "largest_move_of_a_slab_atom_Å": 0.12, "wavenumbers_cm-1": "58i 22 38 43 77 124 144 169 435", "structure_Å": "Al1 0.00 0.00 1.20; Br2 -0.94 -0.03 3.28; Br3 2.82 0.21 2.28; Zr(s) 0.03 -0.21 -1.48; Al(s) 2.51 -0.76 0.03; Al(s) 0.54 -2.76 0.03; Al(s) -2.63 0.33 -0.32; Al(s) -0.57 2.43 -0.29"}}, "run_times": ["a search for a fragment's poses with the learned potential PET-MAD (87 atoms): 397 s on 16 vCPUs (AMD EPYC).", "a search for a step's saddles with the learned potential PET-MAD (87 atoms): 503 s on 16 vCPUs (AMD EPYC).", "rev-vdW-DF2 search for a saddle and its ends in our DFT code, with the learned potential PET-MAD choosing the steps (87 atoms): 265 s on 16 vCPUs (AMD EPYC).", "rev-vdW-DF2 relaxation of a slab in our DFT code (84 atoms): 34 s on 16 vCPUs (Intel Xeon).", "rev-vdW-DF2 single point on a slab in our DFT code, with a search for lower electronic states, 3 runs (84 to 87 atoms): 63 to 302 s each on 16 vCPUs (AMD EPYC, Intel Xeon).", "r²SCAN+rVV10 single point on a slab in our DFT code, with a search for lower electronic states, 2 runs (84 to 87 atoms): 99 to 138 s each on 16 vCPUs (AMD EPYC, Intel Xeon).", "optB88-vdW single point on a slab in our DFT code, with a search for lower electronic states, 2 runs (84 to 87 atoms): 56 to 81 s each on 16 vCPUs (AMD EPYC, Intel Xeon).", "RPBE single point on a slab in our DFT code, with a search for lower electronic states, 2 runs (84 to 87 atoms): 31 to 35 s each on 16 vCPUs (AMD EPYC, Intel Xeon).", "searches for saddles and their ends with a learned potential, and not DFT (87 atoms): 23 s on one shared H100.", "rev-vdW-DF2 force constants of an adsorbate by finite differences in our DFT code (87 atoms): 359 s on 16 vCPUs (Intel Xeon)."]}